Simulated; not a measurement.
{"formula": "Li4(OH)3I", "space_group": "P2_1/m", "property": "electric field gradients and quadrupole couplings", "method": {"name": "r²SCAN", "program": "dft", "known_error": "In our tests on 74 crystals, 83 quadrupole couplings of various elements lay typically 10% from the measured ones, and within 25% four times in five, though small ones can be far off."}, "notes": ["The gradients are for atoms at rest. Vzz is the tensor's principal value of largest size. A coupling is the size of eQVzz/h, for the isotope's tabulated quadrupole moment Q (Stone, IAEA, INDC(NDS)-0833, 2021). A site's number counts its element's sites in the structure's order.", "Spin–orbit coupling is left out, which can move the gradients at and beside I. In our tests it moved some heavy elements' by next to nothing, and Bi's in Bi₂Se₃ by over half.", "Our tests had no ²H. Where water or a CH₃, NH₃ or NH₄ group turns, a measured coupling is an average, and can be far smaller.", "The remaining notes are on the crystal's structure and ground state.", "The gap in r²SCAN is typically 20 to 30% too narrow, by our tests.", "With spin–orbit coupling a gap in r²SCAN is usually too narrow, so it needn't be nearer the real one than the gap without."], "values": {"sites": {"Li1": {"Vzz_1e21_V_per_m2": 0.16, "asymmetry": 0.21, "isotope": "7Li", "quadrupole_coupling_size_MHz": 0.155, "highest_NQR_line_MHz": 0.078}, "Li2": {"Vzz_1e21_V_per_m2": 0.27, "asymmetry": 0.15, "isotope": "7Li", "quadrupole_coupling_size_MHz": 0.261, "highest_NQR_line_MHz": 0.131}, "Li3": {"Vzz_1e21_V_per_m2": 0.24, "asymmetry": 0.66, "isotope": "7Li", "quadrupole_coupling_size_MHz": 0.237, "highest_NQR_line_MHz": 0.127}, "O1": {"Vzz_1e21_V_per_m2": 13.4, "asymmetry": 0.04, "isotope": "17O", "quadrupole_coupling_size_MHz": 8.27, "highest_NQR_line_MHz": 2.48}, "O2": {"Vzz_1e21_V_per_m2": 12.9, "asymmetry": 0.06, "isotope": "17O", "quadrupole_coupling_size_MHz": 7.98, "highest_NQR_line_MHz": 2.39}, "H1": {"Vzz_1e21_V_per_m2": 4.4, "asymmetry": 0.02, "isotope": "2H", "quadrupole_coupling_size_MHz": 0.304, "highest_NQR_line_MHz": 0.23}, "H2": {"Vzz_1e21_V_per_m2": 4.46, "asymmetry": 0.0, "isotope": "2H", "quadrupole_coupling_size_MHz": 0.308, "highest_NQR_line_MHz": 0.231}, "I": {"Vzz_1e21_V_per_m2": 6.16, "asymmetry": 0.06, "Vzz_axis": "towards a neighbouring Li", "isotope": "127I", "quadrupole_coupling_size_MHz": 102, "highest_NQR_line_MHz": 30.7}}}, "structure": {"cell": {"a": 5.436, "b": 7.798, "c": 6.954, "beta": 92.93}, "sites": [["Li", "2e", 0.0891, 0.25, 0.284], ["Li", "2e", 0.4201, 0.25, 0.0717], ["Li", "4f", 0.1525, 0.5287, 0.8801], ["O", "2e", 0.7402, 0.25, 0.2084], ["O", "4f", 0.2052, 0.0617, 0.1348], ["H", "2e", 0.665, 0.25, 0.3313], ["H", "4f", 0.294, 0.5198, 0.2161], ["I", "2e", 0.3296, 0.25, 0.6508]], "relaxed_in": "r²SCAN", "starting_structure": "a guess, made by putting other elements into another crystal's structure, and relaxing or resizing it with learned potentials"}, "ground_state": {"method": "r²SCAN", "program": "dft", "energy_above_hull_meV_per_atom": 0, "magnetic_order": "none"}, "notes_on_the_results": {"notes": ["By Löwdin's projections, I's p orbital along the axis of Vzz holds 1.85 electrons, and the two across it 1.89 each on average. These counts move charge from anions to cations, so they compare only between sites with like neighbours, and to about 0.03 electron. In our tests an imbalance of under 0.2 electron followed the gradient poorly."]}, "run_times": {"this_property": ["r²SCAN single point with electric field gradients (22 atoms, 144 k-points): 5 s on 16 vCPUs (AMD EPYC).", "r²SCAN single point (22 atoms, 144 k-points): 9 s on 16 vCPUs (AMD EPYC).", "Together these used 3.7 vCPU-minutes."]}}